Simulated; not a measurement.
{"series": "Crystals in I4/mcm with 2+4 Si and 2+8 X in the primitive cell: Hall coefficients", "what_changes": "the element X, and at times its site or the structure's type", "about": "These values are gathered from the members' own records, and the series may have further members that aren't given here. A pair of members is compared in the methods that have both. The methods disagree on it if two put it in opposite orders, each by more than any stated margin, and it's otherwise too close to tell if one is within that margin. Signs are counted likewise. A percentage is null where the mean size is within the margin. Agreement between methods doesn't show that they're right.", "quantities": [{"quantity": "the mean weak-field Hall coefficient at 295 K, for equal mean free paths, in 1e-10 m³/C", "methods_and_checks": ["Plane-wave PAW DFT, on perfect crystals at zero pressure, some of which may really be disordered, or stable only at another pressure or temperature. The main method is r²SCAN. Every method takes the main one's 0 K lattice. The transport is semiclassical, and the scattering isn't calculated: all states are assumed to have equal paths. The mean is a third of the Hall tensor's trace, and is negative for electrons. Our Hall coefficients missed their lab check, which was fixed beforehand for equal paths. In 15 nonmagnetic compounds at room temperature, two of them silicides and none an aluminide, the main method's differed from the measured ones by a median 59%, with one sign wrong, and 5 of 14 elements' signs were wrong too. For equal times the compounds' differed by 57%, with no sign wrong. With the phonons' own scattering they differed by 39%, with no sign wrong, in the 14 that gave a value. Most of the measurements are of films or were read off figures, and three doubtful ones were left out. Other studies of three of our worst misses, which we looked for only afterwards, differ from those used by up to tenfold and lie nearer to ours, so these figures may overstate our errors up to twofold."], "members": [{"member": "Ca5Si3 (I4/mcm)", "note": "In r²SCAN the search found a spin-polarised state 0.1 meV an atom lower, with next to no net moment on any atom. It wasn't taken, so the values are those of the state without spin. r²SCAN tends to overstate metals' magnetism, so the real crystal may have no such state. In LAK and HSE06 its Fermi surface is small, so a slight shift of its bands or slight doping could change these values greatly. The mean Hall coefficient's sign depends on the scattering: r²SCAN's for equal paths is the opposite of that for equal times, and so may be wrong. In r²SCAN its bands' parts of the mean Hall coefficient for equal paths nearly cancel, so unequal scattering could change even its sign.", "r²SCAN": 2.83, "PBEsol": 8.53, "LAK": -36.8, "HSE06": -7.55}, {"member": "V5Si3 (I4/mcm)", "note": "In HSE06 the program warned of a possible lower state, with a gap or unpaired spins, though true metals can get that warning too. None was searched for. The mean Hall coefficient's sign depends on the scattering: r²SCAN's for equal paths is the opposite of that for equal times, and so may be wrong. In r²SCAN its bands' parts of the mean Hall coefficient for equal paths nearly cancel, so unequal scattering could change even its sign. In r²SCAN, PBEsol and HSE06 the Hall tensor's terms change sharply with energy, which our row of energies may not resolve, so at 295 K it may be 10% off or more.", "r²SCAN": 1.92, "PBEsol": 0.609, "LAK": 1.92, "HSE06": 5.01}, {"member": "Nb5Si3 (I4/mcm)", "note": "In HSE06 the program warned of a possible lower state, with a gap or unpaired spins, though true metals can get that warning too. None was searched for.", "r²SCAN": -5.02, "PBEsol": -4.69, "LAK": -5.17, "HSE06": -5.2, "r²SCAN with spin–orbit coupling": -4.99}, {"member": "Mo5Si3 (I4/mcm)", "note": "In HSE06 the program warned of a possible lower state, with a gap or unpaired spins, though true metals can get that warning too. None was searched for. In r²SCAN its bands' parts of the mean Hall coefficient for equal paths nearly cancel, so unequal scattering could change even its sign.", "r²SCAN": -1.51, "PBEsol": -2.01, "LAK": -0.959, "HSE06": -0.584, "r²SCAN with spin–orbit coupling": -1.49}, {"member": "Ta5Si3 (I4/mcm)", "note": "In HSE06 the program warned of a possible lower state, with a gap or unpaired spins, though true metals can get that warning too. None was searched for.", "r²SCAN": -4.65, "PBEsol": -4.6, "LAK": -4.58, "HSE06": -4.56, "r²SCAN with spin–orbit coupling": -4.78}, {"member": "W5Si3 (I4/mcm)", "note": "In HSE06 the program warned of a possible lower state, with a gap or unpaired spins, though true metals can get that warning too. None was searched for. For a field along at least one axis, the Hall coefficient's sign depends on the scattering.", "r²SCAN": -3.29, "PBEsol": -3.25, "LAK": -3.4, "HSE06": -3.14, "r²SCAN with spin–orbit coupling": -3.12}], "agreement": {"margin": 0.05, "all methods": {"on_each_member's_sign": {"agree": 5, "disagree": 1}, "on_each_pair's_order": {"agree": 10, "disagree": 5}}, "PBEsol against r²SCAN": {"on_each_member's_sign": {"agree": 6, "disagree": 0}, "on_each_pair's_order": {"agree": 15, "disagree": 0}, "mean_difference": 0.718, "mean_absolute_difference_as_percent_of_the_mean_size": 41.3, "mean_absolute_difference_in_changes_between_members_as_percent_of_their_mean_size": 61.8}, "LAK against r²SCAN": {"on_each_member's_sign": {"agree": 5, "disagree": 1}, "on_each_pair's_order": {"agree": 10, "disagree": 5}, "mean_difference": -6.54, "mean_absolute_difference_as_percent_of_the_mean_size": 210.8, "mean_absolute_difference_in_changes_between_members_as_percent_of_their_mean_size": 332.0}, "HSE06 against r²SCAN": {"on_each_member's_sign": {"agree": 5, "disagree": 1}, "on_each_pair's_order": {"agree": 10, "disagree": 5}, "mean_difference": -1.05, "mean_absolute_difference_as_percent_of_the_mean_size": 77.1, "mean_absolute_difference_in_changes_between_members_as_percent_of_their_mean_size": 116.4}, "r²SCAN with spin–orbit coupling against r²SCAN": {"on_each_member's_sign": {"agree": 4, "disagree": 0}, "on_each_pair's_order": {"agree": 6, "disagree": 0}, "mean_difference": 0.0225, "mean_absolute_difference_as_percent_of_the_mean_size": 2.4, "mean_absolute_difference_in_changes_between_members_as_percent_of_their_mean_size": 7.7}}}, {"quantity": "the mean weak-field Hall coefficient at 295 K, for equal relaxation times, in 1e-10 m³/C", "methods_and_checks": ["Plane-wave PAW DFT, on perfect crystals at zero pressure, some of which may really be disordered, or stable only at another pressure or temperature. The main method is r²SCAN. Every method takes the main one's 0 K lattice. The transport is semiclassical, and the scattering isn't calculated: all states are assumed to have equal times. The mean is a third of the Hall tensor's trace, and is negative for electrons. Our Hall coefficients missed their lab check, which was fixed beforehand for equal paths. In 15 nonmagnetic compounds at room temperature, two of them silicides and none an aluminide, the main method's differed from the measured ones by a median 59%, with one sign wrong, and 5 of 14 elements' signs were wrong too. For equal times the compounds' differed by 57%, with no sign wrong. With the phonons' own scattering they differed by 39%, with no sign wrong, in the 14 that gave a value. Most of the measurements are of films or were read off figures, and three doubtful ones were left out. Other studies of three of our worst misses, which we looked for only afterwards, differ from those used by up to tenfold and lie nearer to ours, so these figures may overstate our errors up to twofold."], "members": [{"member": "Ca5Si3 (I4/mcm)", "note": "In r²SCAN the search found a spin-polarised state 0.1 meV an atom lower, with next to no net moment on any atom. It wasn't taken, so the values are those of the state without spin. r²SCAN tends to overstate metals' magnetism, so the real crystal may have no such state. In LAK and HSE06 its Fermi surface is small, so a slight shift of its bands or slight doping could change these values greatly. The mean Hall coefficient's sign depends on the scattering: r²SCAN's for equal paths is the opposite of that for equal times, and so may be wrong. In r²SCAN its bands' parts of the mean Hall coefficient for equal paths nearly cancel, so unequal scattering could change even its sign.", "r²SCAN": -165.0, "PBEsol": -71.8, "LAK": -309.0, "HSE06": -266.0}, {"member": "V5Si3 (I4/mcm)", "note": "In HSE06 the program warned of a possible lower state, with a gap or unpaired spins, though true metals can get that warning too. None was searched for. The mean Hall coefficient's sign depends on the scattering: r²SCAN's for equal paths is the opposite of that for equal times, and so may be wrong. In r²SCAN its bands' parts of the mean Hall coefficient for equal paths nearly cancel, so unequal scattering could change even its sign. In r²SCAN, PBEsol and HSE06 the Hall tensor's terms change sharply with energy, which our row of energies may not resolve, so at 295 K it may be 10% off or more.", "r²SCAN": -0.369, "PBEsol": -1.46, "LAK": -0.141, "HSE06": 0.579}, {"member": "Nb5Si3 (I4/mcm)", "note": "In HSE06 the program warned of a possible lower state, with a gap or unpaired spins, though true metals can get that warning too. None was searched for.", "r²SCAN": -6.26, "PBEsol": -6.08, "LAK": -6.14, "HSE06": -6.26, "r²SCAN with spin–orbit coupling": -6.32}, {"member": "Mo5Si3 (I4/mcm)", "note": "In HSE06 the program warned of a possible lower state, with a gap or unpaired spins, though true metals can get that warning too. None was searched for. In r²SCAN its bands' parts of the mean Hall coefficient for equal paths nearly cancel, so unequal scattering could change even its sign.", "r²SCAN": -0.093, "PBEsol": -0.355, "LAK": 0.201, "HSE06": 0.522, "r²SCAN with spin–orbit coupling": -0.107}, {"member": "Ta5Si3 (I4/mcm)", "note": "In HSE06 the program warned of a possible lower state, with a gap or unpaired spins, though true metals can get that warning too. None was searched for.", "r²SCAN": -5.52, "PBEsol": -5.81, "LAK": -5.22, "HSE06": -5.26, "r²SCAN with spin–orbit coupling": -5.99}, {"member": "W5Si3 (I4/mcm)", "note": "In HSE06 the program warned of a possible lower state, with a gap or unpaired spins, though true metals can get that warning too. None was searched for. For a field along at least one axis, the Hall coefficient's sign depends on the scattering.", "r²SCAN": -1.47, "PBEsol": -1.81, "LAK": -1.26, "HSE06": -0.692, "r²SCAN with spin–orbit coupling": -1.5}], "agreement": {"margin": 0.05, "all methods": {"on_each_member's_sign": {"agree": 4, "disagree": 2}, "on_each_pair's_order": {"agree": 14, "disagree": 1}}, "PBEsol against r²SCAN": {"on_each_member's_sign": {"agree": 6, "disagree": 0}, "on_each_pair's_order": {"agree": 15, "disagree": 0}, "mean_difference": 15.2, "mean_absolute_difference_as_percent_of_the_mean_size": 53.4, "mean_absolute_difference_in_changes_between_members_as_percent_of_their_mean_size": 55.9}, "LAK against r²SCAN": {"on_each_member's_sign": {"agree": 5, "disagree": 1}, "on_each_pair's_order": {"agree": 15, "disagree": 0}, "mean_difference": -23.8, "mean_absolute_difference_as_percent_of_the_mean_size": 81.2, "mean_absolute_difference_in_changes_between_members_as_percent_of_their_mean_size": 85.3}, "HSE06 against r²SCAN": {"on_each_member's_sign": {"agree": 4, "disagree": 2}, "on_each_pair's_order": {"agree": 14, "disagree": 1}, "mean_difference": -16.4, "mean_absolute_difference_as_percent_of_the_mean_size": 58.0, "mean_absolute_difference_in_changes_between_members_as_percent_of_their_mean_size": 60.6}, "r²SCAN with spin–orbit coupling against r²SCAN": {"on_each_member's_sign": {"agree": 4, "disagree": 0}, "on_each_pair's_order": {"agree": 6, "disagree": 0}, "mean_difference": -0.144, "mean_absolute_difference_as_percent_of_the_mean_size": 4.3, "mean_absolute_difference_in_changes_between_members_as_percent_of_their_mean_size": 6.2}}}, {"quantity": "the transverse magnetoresistance at 295 K, in 10 T and for a path of 10 nm, in %", "methods_and_checks": ["Plane-wave PAW DFT, on perfect crystals at zero pressure, some of which may really be disordered, or stable only at another pressure or temperature. The main method is r²SCAN. Every method takes the main one's 0 K lattice. The transport is semiclassical, and the scattering isn't calculated: all states are assumed to have equal paths. It's a mean over three axes at right angles, and has no lab check."], "members": [{"member": "Ca5Si3 (I4/mcm)", "note": "In r²SCAN the search found a spin-polarised state 0.1 meV an atom lower, with next to no net moment on any atom. It wasn't taken, so the values are those of the state without spin. r²SCAN tends to overstate metals' magnetism, so the real crystal may have no such state. In LAK and HSE06 its Fermi surface is small, so a slight shift of its bands or slight doping could change these values greatly.", "r²SCAN": 2.6, "PBEsol": 2.9, "LAK": 2.7, "HSE06": 2.5}, {"member": "V5Si3 (I4/mcm)", "note": "In HSE06 the program warned of a possible lower state, with a gap or unpaired spins, though true metals can get that warning too. None was searched for.", "r²SCAN": 4.8, "PBEsol": 4.6, "LAK": 4.9, "HSE06": 6.3}, {"member": "Nb5Si3 (I4/mcm)", "note": "In HSE06 the program warned of a possible lower state, with a gap or unpaired spins, though true metals can get that warning too. None was searched for.", "r²SCAN": 3.6, "PBEsol": 3.8, "LAK": 3.6, "HSE06": 3.4, "r²SCAN with spin–orbit coupling": 3.3}, {"member": "Mo5Si3 (I4/mcm)", "note": "In HSE06 the program warned of a possible lower state, with a gap or unpaired spins, though true metals can get that warning too. None was searched for.", "r²SCAN": 2.3, "PBEsol": 2.4, "LAK": 2.1, "HSE06": 2.0, "r²SCAN with spin–orbit coupling": 2.0}, {"member": "Ta5Si3 (I4/mcm)", "note": "In HSE06 the program warned of a possible lower state, with a gap or unpaired spins, though true metals can get that warning too. None was searched for.", "r²SCAN": 3.6, "PBEsol": 3.7, "LAK": 3.7, "HSE06": 3.5, "r²SCAN with spin–orbit coupling": 2.8}, {"member": "W5Si3 (I4/mcm)", "note": "In HSE06 the program warned of a possible lower state, with a gap or unpaired spins, though true metals can get that warning too. None was searched for.", "r²SCAN": 2.1, "PBEsol": 2.2, "LAK": 1.9, "HSE06": 1.8, "r²SCAN with spin–orbit coupling": 1.5}], "agreement": {"margin": 0.01, "all methods": {"on_each_member's_sign": {"agree": 6, "disagree": 0}, "on_each_pair's_order": {"agree": 14, "disagree": 1}}, "PBEsol against r²SCAN": {"on_each_member's_sign": {"agree": 6, "disagree": 0}, "on_each_pair's_order": {"agree": 14, "disagree": 0, "too_close_to_tell": 1}, "mean_difference": 0.1, "mean_absolute_difference_as_percent_of_the_mean_size": 5.3, "mean_absolute_difference_in_changes_between_members_as_percent_of_their_mean_size": 15.2}, "LAK against r²SCAN": {"on_each_member's_sign": {"agree": 6, "disagree": 0}, "on_each_pair's_order": {"agree": 14, "disagree": 0, "too_close_to_tell": 1}, "mean_difference": -0.0167, "mean_absolute_difference_as_percent_of_the_mean_size": 3.7, "mean_absolute_difference_in_changes_between_members_as_percent_of_their_mean_size": 13.6}, "HSE06 against r²SCAN": {"on_each_member's_sign": {"agree": 6, "disagree": 0}, "on_each_pair's_order": {"agree": 14, "disagree": 0, "too_close_to_tell": 1}, "mean_difference": 0.0833, "mean_absolute_difference_as_percent_of_the_mean_size": 13.2, "mean_absolute_difference_in_changes_between_members_as_percent_of_their_mean_size": 52.7}, "r²SCAN with spin–orbit coupling against r²SCAN": {"on_each_member's_sign": {"agree": 4, "disagree": 0}, "on_each_pair's_order": {"agree": 5, "disagree": 0, "too_close_to_tell": 1}, "mean_difference": -0.5, "mean_absolute_difference_as_percent_of_the_mean_size": 17.2, "mean_absolute_difference_in_changes_between_members_as_percent_of_their_mean_size": 31.0}}}]}